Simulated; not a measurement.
{"material": "amorphous SiO₂/largely crystalline HfO₂ with an oxide layer of 50% Ca and 50% Sn", "family": "dipole layers between amorphous silica and largely crystalline hafnia", "design": {"dopant": "Sn", "codopant": "Ca", "share": 50}, "added_cations_1e14_per_cm2": {"Ca": 3.63, "Sn": 3.63}, "method": "Learned potentials made this structure. NEP89 quenched the two films, and PET-MAD relaxed them, and then, with every mass set to 25 u, melted the middle of the stack at 5000 K, held it at 3200 K for 4.5 ps, cooled it to 1400 K in 9 ps and then to 100 K, and relaxed it. r²SCAN at 500 eV (PAW, Γ point, dipole correction) then relaxed it for up to 12 steps, towards 0.12 eV/Å. Atoms tagged 0 stayed where the potentials put them, and those tagged 2 moved as one body. The undoped stacks' and crystalline oxides' values were calculated beforehand in the DFT code, with the same PAW files. A threshold shift is the vacuum step of a blank, which is the same stack with a layer of HfO₂, less this stack's.", "check_against_measurements": "This method missed its check: for six elements, differences between mean shifts were 0.32 V off, where 0.25 was allowed and predicting no change gives 0.44. That supports a large change's direction, and not its size. The other quantities are unchecked. No measured shift was compared for Ca. No measured shift was compared for Sn.", "limits": "There is no silicon channel, gate metal or fixed charge, and the layer was put at the interface by hand. The potentials have no explicit long-range electrostatics. PET-MAD's energies favour large dipoles more than r²SCAN's do, so it probably exaggerates differences between layers. The slab's free faces can set its gap. The melt's height is fixed by an assumed volume for each oxide, which the added thickness mostly repeats.", "note": "This is one small glass. Its step scatters from glass to glass by 0.6 to 1.2 V, depending on the layer, so only the mean of many is a prediction. A state's shares are as the DFT code divides it among the atoms, and another division would give other shares.", "zero_of_the_shifts": "The blank only adds HfO₂ to HfO₂, which should shift nothing, yet its vacuum step lies 0.26 ± 0.05 V from that of the stack with no layer, for an unknown cause. So the zero of these shifts is unsure by about that much, and those from the blank were mostly more negative than the measured ones.", "threshold_shift_of_all_cells_V": {"mean": -0.522, "standard_error": 0.074, "cells": 123, "mean_from_the_stack_with_no_layer": -0.273}, "r2SCAN": {"vacuum_step_hafnia_less_silica_eV": -0.659, "slab_gap_eV": 3.432, "highest_filled_state_shares": {"Si": 0.02, "O": 0.95, "Hf": 0.01, "Sn": 0.0, "Ca": 0.01}, "lowest_empty_state_shares": {"Si": 0.07, "O": 0.58, "Hf": 0.03, "Sn": 0.29, "Ca": 0.03}, "threshold_shift_V": -1.423, "largest_force_left_eV_per_angstrom": 0.118, "dopants": {"Ca": {"effective_coordination_number": 5.06, "oxygen_bond_angstrom": 2.427, "share_of_its_oxygens_on_Si": 0.68, "share_of_its_oxygens_on_Hf": 0.42}, "Sn": {"effective_coordination_number": 5.03, "oxygen_bond_angstrom": 2.044, "share_of_its_oxygens_on_Si": 0.35, "share_of_its_oxygens_on_Hf": 0.65}}, "Si_O_Si_bridges": 41, "oxygens_on_one_Si": 15, "O_O_bonds": 0}, "structure_from_the_learned_potentials": {"cell_angstrom": [10.5, 10.5, 29.0], "elements": "Si Si Si O O Si O Si O O O O O Si O Si O Si O O O Si O O Si O O O O O Si Si Si O Si Si O Si O O O O Si O Si O O O O O Si Si O O O Si Si O O O Si O O Si O O O O O O O O Hf O O O Hf O O O O O O O O O O O Hf Hf O O O O Hf O Hf Hf Hf Hf Hf O O O O Hf O Hf O Hf Hf O O O O Hf O O Hf O Hf Hf Hf O O Hf Hf O Hf Hf O O O O Hf O O O O O O O O O Sn Sn Ca Sn O O O Ca O Ca O O O O O Ca O O O Sn", "tags": "10000010011110101010001000001111110011000001101000111111111011110110100012221221221222211111122111212121121212221121112221122111221221211122122111111111111111111111", "positions_angstrom": [[4.732, 5.325, 13.727], [4.351, 6.326, 8.839], [2.448, 8.462, 7.991], [2.838, 4.144, 6.15], [7.627, 9.33, 5.293], [5.653, 1.527, 7.74], [5.113, 0.753, 9.085], [7.677, 0.293, 5.987], [6.146, 0.677, 6.421], [0.871, 4.514, 12.407], [8.099, 1.021, 13.562], [3.798, 6.605, 10.33], [2.168, 7.749, 12.057], [7.079, 5.138, 6.093], [10.344, 2.084, 12.723], [1.261, 4.443, 6.4], [2.313, 4.303, 10.352], [0.442, 7.311, 6.341], [3.942, 9.209, 10.757], [1.574, 8.473, 6.607], [0.241, 3.421, 5.599], [9.214, 2.897, 5.916], [7.976, 8.831, 13.634], [8.537, 1.519, 5.256], [8.112, 7.9, 5.923], [5.745, 7.101, 8.681], [7.882, 7.853, 7.544], [10.353, 6.924, 7.792], [10.337, 3.471, 10.367], [9.874, 7.32, 13.681], [9.89, 7.182, 9.335], [9.415, 10.139, 10.527], [7.41, 10.17, 12.87], [0.303, 6.047, 10.099], [7.291, 6.694, 8.533], [4.309, 4.074, 6.829], [5.832, 10.281, 13.036], [9.337, 8.599, 14.701], [3.362, 9.729, 8.338], [4.557, 2.524, 7.141], [8.149, 4.062, 5.531], [8.451, 0.153, 7.405], [8.473, 1.536, 8.273], [8.019, 9.989, 11.357], [3.816, 10.483, 9.683], [7.405, 5.312, 7.685], [1.773, 8.241, 9.484], [3.285, 7.091, 7.905], [7.002, 2.208, 8.343], [9.685, 7.836, 5.488], [2.884, 7.924, 10.664], [10.012, 3.608, 11.992], [8.33, 6.633, 9.77], [5.246, 3.841, 13.694], [8.738, 4.392, 12.421], [4.58, 6.913, 16.491], [9.628, 1.206, 14.051], [9.167, 0.981, 9.63], [9.703, 8.738, 9.718], [4.376, 4.826, 8.264], [2.435, 4.114, 11.976], [5.563, 6.551, 13.069], [2.736, 2.621, 12.459], [0.849, 4.546, 9.634], [0.984, 4.418, 8.02], [2.73, 0.967, 10.312], [0.222, 10.294, 11.452], [9.368, 2.627, 7.513], [10.117, 10.132, 14.368], [7.318, 6.586, 5.358], [1.026, 5.926, 5.763], [5.529, 4.662, 5.903], [1.312, 9.925, 19.534], [3.911, 6.515, 21.921], [6.399, 1.269, 23.68], [3.912, 10.015, 21.923], [6.631, 2.93, 19.528], [6.441, 6.516, 21.723], [1.194, 6.511, 21.744], [5.2, 4.748, 20.022], [6.398, 4.766, 23.678], [3.599, 1.261, 23.741], [5.412, 10.252, 17.994], [8.838, 8.263, 23.744], [1.153, 4.762, 23.7], [6.398, 8.272, 23.673], [9.168, 3.008, 21.929], [5.296, 2.953, 17.929], [6.469, 10.113, 19.663], [1.442, 6.461, 16.341], [5.728, 8.201, 20.041], [10.475, 4.721, 19.964], [10.194, 4.943, 16.723], [6.44, 10.022, 21.719], [2.45, 6.512, 23.324], [10.493, 8.138, 15.959], [1.598, 6.777, 19.768], [1.204, 6.511, 13.36], [10.286, 1.26, 22.224], [9.033, 1.202, 18.026], [7.691, 10.013, 23.308], [10.471, 10.106, 17.895], [1.195, 10.013, 21.743], [5.311, 6.093, 17.76], [0.528, 6.931, 18.105], [2.45, 3.011, 23.324], [4.918, 0.56, 15.715], [10.283, 4.76, 22.226], [7.838, 1.257, 19.673], [7.691, 6.513, 23.311], [2.45, 10.012, 23.324], [9.168, 10.011, 21.927], [8.195, 6.681, 18.368], [2.988, 2.6, 18.826], [6.443, 3.011, 21.721], [1.261, 3.079, 19.634], [2.167, 7.541, 14.682], [5.307, 1.305, 20.12], [7.691, 3.009, 23.31], [3.598, 8.262, 23.74], [5.03, 4.765, 22.204], [3.911, 4.41, 18.379], [6.462, 6.382, 19.52], [1.195, 3.006, 21.742], [3.914, 3.014, 21.925], [9.427, 8.289, 17.804], [3.99, 1.252, 17.477], [3.131, 7.23, 17.164], [5.028, 8.266, 22.202], [5.031, 1.265, 22.204], [10.468, 8.344, 20.049], [1.154, 8.264, 23.701], [8.837, 4.759, 23.742], [2.579, 1.996, 16.021], [10.284, 8.263, 22.226], [8.15, 3.108, 18.028], [0.366, 1.254, 20.103], [2.604, 8.391, 19.879], [1.155, 1.264, 23.701], [8.841, 1.259, 23.742], [10.225, 2.007, 15.311], [9.168, 6.512, 21.932], [3.597, 4.764, 23.739], [8.003, 9.483, 18.562], [1.757, 0.861, 12.046], [9.138, 4.818, 18.408], [4.525, 1.753, 13.887], [6.477, 9.866, 16.308], [2.36, 4.671, 17.095], [2.569, 10.491, 18.041], [2.659, 0.036, 13.556], [1.544, 10.252, 15.809], [2.538, 4.972, 19.757], [7.789, 6.417, 12.655], [3.216, 5.265, 12.825], [8.221, 8.63, 16.029], [4.377, 5.827, 15.278], [5.33, 8.208, 15.85], [1.223, 5.066, 14.825], [4.222, 8.675, 13.543], [7.667, 4.731, 19.866], [0.254, 2.597, 17.926], [7.867, 0.784, 16.527], [1.038, 3.377, 16.153]]}, "structure_after_r2SCAN": {"cell_angstrom": [10.5, 10.5, 29.0], "elements": "Si Si Si O O Si O Si O O O O O Si O Si O Si O O O Si O O Si O O O O O Si Si Si O Si Si O Si O O O O Si O Si O O O O O Si Si O O O Si Si O O O Si O O Si O O O O O O O O Hf O O O Hf O O O O O O O O O O O Hf Hf O O O O Hf O Hf Hf Hf Hf Hf O O O O Hf O Hf O Hf Hf O O O O Hf O O Hf O Hf Hf Hf O O Hf Hf O Hf Hf O O O O Hf O O O O O O O O O Sn Sn Ca Sn O O O Ca O Ca O O O O O Ca O O O Sn", "tags": "10000010011110101010001000001111110011000001101000111111111011110110100012221221221222211111122111212121121212221121112221122111221221211122122111111111111111111111", "positions_angstrom": [[4.69, 5.513, 13.761], [4.351, 6.326, 8.839], [2.448, 8.462, 7.991], [2.838, 4.144, 6.15], [7.627, 9.33, 5.293], [5.653, 1.527, 7.74], [5.12, 0.751, 9.077], [7.677, 0.293, 5.987], [6.146, 0.677, 6.421], [0.864, 4.625, 12.416], [8.07, 1.197, 13.516], [3.808, 6.624, 10.331], [2.176, 7.811, 12.052], [7.079, 5.138, 6.093], [10.348, 2.197, 12.713], [1.261, 4.443, 6.4], [2.309, 4.378, 10.365], [0.442, 7.311, 6.341], [3.961, 9.229, 10.751], [1.574, 8.473, 6.607], [0.241, 3.421, 5.599], [9.214, 2.897, 5.916], [7.924, 9.016, 13.668], [8.537, 1.519, 5.256], [8.112, 7.9, 5.923], [5.745, 7.101, 8.681], [7.882, 7.853, 7.544], [10.353, 6.924, 7.792], [10.329, 3.545, 10.378], [9.81, 7.495, 13.736], [9.886, 7.215, 9.334], [9.44, 10.183, 10.535], [7.392, 10.327, 12.846], [0.317, 6.099, 10.092], [7.291, 6.694, 8.533], [4.309, 4.074, 6.829], [5.81, 10.469, 12.956], [9.286, 8.811, 14.73], [3.362, 9.729, 8.338], [4.557, 2.524, 7.141], [8.149, 4.062, 5.531], [8.451, 0.153, 7.405], [8.473, 1.536, 8.273], [8.041, 10.076, 11.36], [3.818, 10.495, 9.68], [7.405, 5.312, 7.685], [1.785, 8.25, 9.485], [3.285, 7.091, 7.905], [7.002, 2.208, 8.343], [9.685, 7.836, 5.488], [2.902, 7.948, 10.665], [10.015, 3.72, 11.998], [8.344, 6.647, 9.748], [5.304, 4.064, 13.735], [8.747, 4.5, 12.459], [4.522, 7.162, 16.498], [9.584, 1.395, 14.053], [9.197, 1.011, 9.616], [9.712, 8.769, 9.738], [4.376, 4.826, 8.264], [2.426, 4.234, 11.998], [5.5, 6.746, 13.091], [2.738, 2.731, 12.448], [0.852, 4.598, 9.633], [0.984, 4.418, 8.02], [2.755, 0.998, 10.323], [0.251, 10.37, 11.444], [9.368, 2.627, 7.513], [10.075, 10.335, 14.383], [7.318, 6.586, 5.358], [1.026, 5.926, 5.763], [5.529, 4.662, 5.903], [1.268, 10.243, 19.545], [3.89, 6.834, 21.93], [6.377, 1.588, 23.689], [3.89, 10.334, 21.931], [6.589, 3.231, 19.533], [6.419, 6.835, 21.732], [1.172, 6.83, 21.753], [5.164, 5.056, 20.026], [6.376, 5.086, 23.686], [3.578, 1.581, 23.749], [5.354, 10.555, 17.992], [8.817, 8.582, 23.752], [1.132, 5.081, 23.709], [6.377, 8.591, 23.682], [9.146, 3.328, 21.937], [5.249, 3.249, 17.932], [6.408, 10.414, 19.669], [1.357, 6.678, 16.362], [5.673, 8.506, 20.051], [10.43, 5.02, 19.966], [10.133, 5.204, 16.737], [6.419, 10.341, 21.728], [2.429, 6.832, 23.332], [10.434, 8.381, 15.988], [1.559, 7.084, 19.776], [1.13, 6.668, 13.372], [10.264, 1.579, 22.232], [8.984, 1.507, 18.007], [7.67, 10.333, 23.317], [10.42, 10.4, 17.899], [1.173, 10.333, 21.751], [5.277, 6.378, 17.763], [0.455, 7.183, 18.126], [2.428, 3.33, 23.332], [4.905, 0.831, 15.704], [10.261, 5.079, 22.235], [7.786, 1.545, 19.645], [7.67, 6.832, 23.319], [2.428, 10.332, 23.333], [9.146, 10.33, 21.935], [8.146, 6.982, 18.393], [2.951, 2.893, 18.844], [6.421, 3.331, 21.729], [1.218, 3.385, 19.636], [2.072, 7.704, 14.679], [5.264, 1.616, 20.124], [7.669, 3.329, 23.318], [3.577, 8.582, 23.748], [5.008, 5.084, 22.213], [3.868, 4.704, 18.392], [6.413, 6.687, 19.538], [1.174, 3.326, 21.75], [3.892, 3.333, 21.933], [9.384, 8.585, 17.832], [3.937, 1.55, 17.468], [3.062, 7.447, 17.167], [5.007, 8.586, 22.211], [5.009, 1.584, 22.212], [10.43, 8.663, 20.041], [1.133, 8.583, 23.709], [8.816, 5.079, 23.75], [2.511, 2.232, 16.02], [10.262, 8.582, 22.234], [8.112, 3.415, 18.038], [0.326, 1.567, 20.114], [2.553, 8.702, 19.876], [1.133, 1.583, 23.709], [8.819, 1.578, 23.751], [10.151, 2.251, 15.292], [9.147, 6.831, 21.94], [3.576, 5.083, 23.747], [7.912, 9.75, 18.543], [1.766, 0.958, 12.05], [9.088, 5.132, 18.424], [4.599, 1.946, 13.826], [6.438, 10.128, 16.337], [2.3, 4.898, 17.099], [2.525, 10.784, 18.04], [2.664, 0.173, 13.572], [1.509, 10.49, 15.843], [2.496, 5.28, 19.752], [7.737, 6.454, 12.879], [3.198, 5.371, 12.868], [8.163, 8.88, 16.054], [4.333, 6.055, 15.296], [5.26, 8.467, 15.863], [1.145, 5.252, 14.835], [4.215, 8.843, 13.537], [7.627, 5.033, 19.876], [0.217, 2.866, 17.926], [7.836, 1.048, 16.506], [0.975, 3.61, 16.153]]}, "run_times": ["melt and quench of 2 cells with the learned potential PET-MAD, 64 runs (164 atoms): 2,916 to 5,098 s each on 4 vCPUs (AMD EPYC, Intel Xeon).", "r²SCAN relaxation, 128 runs (164 atoms): 119 to 1,020 s each on 16 vCPUs (AMD EPYC, Intel Xeon).", "HSE06 single point, 2 runs (164 atoms): 821 to 843 s each on 16 vCPUs (Intel Xeon)."]}